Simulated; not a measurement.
{"formula": "InP", "crystal": "InP", "space_group": "F-43m", "property": "how much a point defect lowers the lattice thermal conductivity", "of": {"defect": "B on P's site", "site": "4c (0.25, 0.25, 0.25)", "charge": -2, "unpaired_electrons": 0, "guest's_distance_from_that_site_in_r²SCAN_Å": 0.0, "masses_amu": {"B": 10.8, "P": 31.0}, "1e20_per_cm3_as_percent_of_the_atoms": 0.26}, "series": ["Defects on P's site in InP, at a charge of −2, as scatterers of heat", "B on P's site in InP, at each charge, as a scatterer of heat", "B on P's site in different crystals, at a charge of −2, as a scatterer of heat"], "method": {"programs": "VASP 6.6.1 for the forces, phono3py 4.13 for three-phonon scattering and the Boltzmann equation, FourPhonon 1.3 for four-phonon scattering, and our own scripts for the sum over the three lowest branches, isotope scattering (by Tamura's formula), relaxations, force constants and T-matrix", "steps": ["The defect's spin and starting structure were taken from a separate search of ours in VASP, among several structures. By that search's energies in r²SCAN+rVV10, set against HSE06's band edges, this is its stable charge for Fermi levels from 0.67 to 1.42 eV above the valence-band top, in a gap of 1.42 eV.", "It was relaxed in r²SCAN in supercells of 64 and 216 sites, and from r²SCAN's structure in HSE06 and in PBEsol in 64, each at that method's own lattice constants, in a uniform background charge. Since one k-point can distort a defect in the small supercell, r²SCAN relaxed it there with 4 symmetric ones, and the force that one alone then leaves was taken out of the other two methods' relaxations. Its distances and stretching constants are given for the large supercell in r²SCAN, and for the small one in the other two.", "In each of those, force constants were calculated for the guest and its first neighbours, and for any far-moved or spin-bearing atoms and their neighbours, by moves of ±0.02 Å, with symmetry used for equivalent atoms. In r²SCAN's small supercell that was done for the nearest 17 atoms, out to about the second neighbours, and every method takes the outer ones' part from there. HSE06 and PBEsol take the change from the small supercell to the large one from r²SCAN. Further out, to about 12 Å, the change in the force constants comes from the defect's strain and the pure crystal's third-order constants.", "Each phonon's rate of scattering is the T-matrix's, which holds to all orders for one defect in an endless crystal (after Mingo and others, 2010). It's averaged over the defect's orientations, multiplied by the concentration, and added to the phonon's other rates. A rate that is given for a frequency is a weighted mean over the phonons within about 12% of it, each scaled to it as the fourth power (or within about 20% and as the square, for the pure crystal's). So near a sharp resonance it can be far from the rate at that very frequency. Mass and bonds interfere, so their separate parts don't add up to the whole. A resonance here is a frequency at which one scattering channel's phase shift rises through an odd multiple of π/2, where that channel scatters as strongly as it can. It may be sharp or very broad, and is counted only if the shift goes on by at least 0.1π before it falls back. The shifts are found with the crystal's spectrum smoothed over about 0.2% of its highest frequency, so a resonance that needs a sharper feature of that spectrum, such as a flat band's edge, isn't counted. In 200 tests on coarser grids of frequencies and wavevectors, 96% gave the same result within 3%. In the others the lowest resonance moved by up to 60%, or was found on only one grid.", "The pure crystal was relaxed in each method, at 0 K and with no thermal expansion. HSE06's was relaxed in r²SCAN with the hybrid's change in the forces and stress added, as found in a supercell of 64 atoms.", "Its harmonic force constants come from moving each atom by ±0.02 Å, in r²SCAN in a supercell of 216 atoms. HSE06's and PBEsol's are those, plus the method's own difference from r²SCAN in 64 atoms. Each supercell has one k-point, away from Γ, and a cutoff of 420 eV. The host's In has its d shell in the PAW core. The dipoles' long-range part has VASP's Born charges in PBEsol, and the electronic permittivity in r²SCAN from our DFT code. It's multiplied by 1.01 in HSE06 and 0.87 in PBEsol, as fitted to their distant force constants.", "Its third- and fourth-order constants were fitted to the forces in small, randomly shaken supercells, in r²SCAN and in PBEsol. HSE06 has no fit of its own. It takes r²SCAN's, with the third order multiplied by 1.04, the ratio of the two methods' cubic forces in one shaken supercell.", "The conductivity is the lattice's alone, with three-phonon, four-phonon and natural isotope scattering, and is a mean over directions unless one is named. Relaxation times were summed over a mesh of 29,791 wavevectors, except in the three lowest branches, which our own script summed over 6,000 distinct ones that crowd towards Γ. There the three- and four-phonon rates are interpolated, with the three-phonon ones near Γ calculated on meshes two and four times as fine. For longer waves than were calculated, both are taken to fall as the square of the frequency. What the full solution of the Boltzmann equation adds to the relaxation times' result was taken from a mesh of 9,261 wavevectors, and the tunnelling between branches was added."], "known_error": "This method missed our pass mark against measurements at 300 K. For 11 impurities that give few free carriers, r²SCAN's added thermal resistivity is typically off by a factor of 1.6, either way, where the mark was 1.5. The worst three are off by 2.5 to 3, and the conductivity itself typically by 22%. Of 21 pairs of their samples that differ clearly, 15 are in the right order. A twelfth impurity gave no result. It's much worse for dopants that give free carriers. For five in Si, 3C-SiC and GaN, the measured added resistivity is typically four times r²SCAN's, and can be far more, probably because the carriers' own scattering is left out. So these values aren't those of a crystal with that many free carriers. The change in the force constants is cut off beyond the nearest atoms, in every method alike. Against r²SCAN's own forces for a frozen sound wave, on ten dopants, that put the bonds' part of the scattering off by about 10% in the middle of the acoustic band, and by a typical factor of 1.5 (2.7 at worst) at the lowest frequencies tested, either way. Against published calculations of 12 defects, r²SCAN's added resistivity is within 40% for nine. For three shallow dopants it's about two to four times smaller than theirs, which we haven't explained."}, "results": {"r²SCAN": {"mean_conductivity_at_300_K_without_free_carriers_W_per_m_K": {"pure": 63.4, "1e17 per cm³": 63.4, "1e18 per cm³": 62.8, "1e19 per cm³": 57.9, "1e20 per cm³": 38.9, "1e21 per cm³": 20.3}, "defects_per_cm3_that_lower_it_by": {"a tenth": 1.2e+19, "half": 2.1e+20}, "with_1e20_defects_per_cm3": {"fall_at_300_K_percent": 39, "added_thermal_resistivity_at_300_K_m_K_per_kW": 10, "conductivity_at_300_K_with_part_of_the_scattering_W_per_m_K": {"the change of mass alone": 59.6, "the change of the bonds alone": 38.2}, "other_conductivities_W_per_m_K": {"at 200 K": {"pure": 114, "with_defects": 58.0}, "at 400 K": {"pure": 41.8, "with_defects": 29.0}, "at 600 K": {"pure": 23.1, "with_defects": 18.5}, "with boundaries that limit free paths to 20 nm, at 300 K": {"pure": 5.05, "with_defects": 4.06}, "with boundaries that limit free paths to 100 nm, at 300 K": {"pure": 14.2, "with_defects": 9.8}, "with boundaries that limit free paths to 1000 nm, at 300 K": {"pure": 36.9, "with_defects": 22.6}}, "below_which_half_of_the_heat_is_carried_by_relaxation_times_at_300_K": {"frequency_THz": {"pure": 1.5}, "free_path_nm": {"pure": 620}}, "mean_scattering_rates_of_phonons_at_300_K_per_ns": {"0.5 THz": {"by_the_defects": 0.0059, "by_their_mass_alone": 0.0015, "by_their_bonds_alone": 0.0047, "in_the_pure_crystal": 1.2}, "1 THz": {"by_the_defects": 0.16, "by_their_mass_alone": 0.03, "by_their_bonds_alone": 0.17, "in_the_pure_crystal": 5.0}, "1.5 THz": {"by_the_defects": 5.5, "by_their_mass_alone": 0.24, "by_their_bonds_alone": 6.6, "in_the_pure_crystal": 5.9}, "2 THz": {"by_the_defects": 42, "by_their_mass_alone": 1.3, "by_their_bonds_alone": 41, "in_the_pure_crystal": 20}}}, "lowest_resonance": "none up to 3.2 THz, below which over 90% of the pure crystal's heat is carried", "the_guest's_neighbours": [{"to": "4 In", "distance_Å": 2.26, "stretching_constant_eV_per_Å2": 7.4}], "P's_neighbours_in_the_pure_crystal": [{"to": "4 In", "distance_Å": 2.58, "stretching_constant_eV_per_Å2": 5.6}], "principal_stiffnesses_against_moving_that_atom_alone_eV_per_Å2": {"B": [12.0, 12.0, 12.0], "P in the pure crystal": [10.5, 10.5, 10.5]}}, "HSE06": {"mean_conductivity_at_300_K_without_free_carriers_W_per_m_K": {"pure": 70.2, "1e17 per cm³": 70.1, "1e18 per cm³": 69.5, "1e19 per cm³": 64.2, "1e20 per cm³": 43.4, "1e21 per cm³": 22.4}, "defects_per_cm3_that_lower_it_by": {"a tenth": 1.2e+19, "half": 2.2e+20}, "with_1e20_defects_per_cm3": {"fall_at_300_K_percent": 38, "added_thermal_resistivity_at_300_K_m_K_per_kW": 8.8, "conductivity_at_300_K_with_part_of_the_scattering_W_per_m_K": {"the change of mass alone": 66.1, "the change of the bonds alone": 42.1}, "other_conductivities_W_per_m_K": {"at 200 K": {"pure": 124, "with_defects": 64.5}, "at 400 K": {"pure": 46.4, "with_defects": 32.3}, "at 600 K": {"pure": 26.5, "with_defects": 21.0}, "with boundaries that limit free paths to 20 nm, at 300 K": {"pure": 5.17, "with_defects": 4.13}, "with boundaries that limit free paths to 100 nm, at 300 K": {"pure": 14.8, "with_defects": 10.2}, "with boundaries that limit free paths to 1000 nm, at 300 K": {"pure": 39.8, "with_defects": 24.6}}, "below_which_half_of_the_heat_is_carried_by_relaxation_times_at_300_K": {"frequency_THz": {"pure": 1.6}, "free_path_nm": {"pure": 690}}, "mean_scattering_rates_of_phonons_at_300_K_per_ns": {"0.5 THz": {"by_the_defects": 0.0048, "by_their_mass_alone": 0.0014, "by_their_bonds_alone": 0.0038, "in_the_pure_crystal": 1.1}, "1 THz": {"by_the_defects": 0.12, "by_their_mass_alone": 0.026, "by_their_bonds_alone": 0.13, "in_the_pure_crystal": 4.9}, "1.5 THz": {"by_the_defects": 3.8, "by_their_mass_alone": 0.19, "by_their_bonds_alone": 4.8, "in_the_pure_crystal": 4.6}, "2 THz": {"by_the_defects": 35, "by_their_mass_alone": 1.0, "by_their_bonds_alone": 36, "in_the_pure_crystal": 17}}}, "lowest_resonance": {"frequency_THz": 3.0}, "the_guest's_neighbours": [{"to": "4 In", "distance_Å": 2.26, "stretching_constant_eV_per_Å2": 7.4}], "P's_neighbours_in_the_pure_crystal": [{"to": "4 In", "distance_Å": 2.56, "stretching_constant_eV_per_Å2": 5.8}], "principal_stiffnesses_against_moving_that_atom_alone_eV_per_Å2": {"B": [12.5, 12.5, 12.5], "P in the pure crystal": [10.9, 10.9, 10.9]}}, "PBEsol": {"mean_conductivity_at_300_K_without_free_carriers_W_per_m_K": {"pure": 52.4, "1e17 per cm³": 52.4, "1e18 per cm³": 51.9, "1e19 per cm³": 47.9, "1e20 per cm³": 32.5, "1e21 per cm³": 17.5}, "defects_per_cm3_that_lower_it_by": {"a tenth": 1.2e+19, "half": 2.3e+20}, "with_1e20_defects_per_cm3": {"fall_at_300_K_percent": 38, "added_thermal_resistivity_at_300_K_m_K_per_kW": 12, "conductivity_at_300_K_with_part_of_the_scattering_W_per_m_K": {"the change of mass alone": 49.4, "the change of the bonds alone": 32.2}, "other_conductivities_W_per_m_K": {"at 200 K": {"pure": 97.6, "with_defects": 49.6}, "at 400 K": {"pure": 34.2, "with_defects": 24.1}, "at 600 K": {"pure": 18.5, "with_defects": 15.0}, "with boundaries that limit free paths to 20 nm, at 300 K": {"pure": 4.65, "with_defects": 3.73}, "with boundaries that limit free paths to 100 nm, at 300 K": {"pure": 12.4, "with_defects": 8.52}, "with boundaries that limit free paths to 1000 nm, at 300 K": {"pure": 30.6, "with_defects": 18.9}}, "below_which_half_of_the_heat_is_carried_by_relaxation_times_at_300_K": {"frequency_THz": {"pure": 1.4}, "free_path_nm": {"pure": 630}}, "mean_scattering_rates_of_phonons_at_300_K_per_ns": {"0.5 THz": {"by_the_defects": 0.0094, "by_their_mass_alone": 0.0018, "by_their_bonds_alone": 0.0079, "in_the_pure_crystal": 1.5}, "1 THz": {"by_the_defects": 0.26, "by_their_mass_alone": 0.037, "by_their_bonds_alone": 0.28, "in_the_pure_crystal": 4.5}, "1.5 THz": {"by_the_defects": 10, "by_their_mass_alone": 0.36, "by_their_bonds_alone": 12, "in_the_pure_crystal": 9.6}, "2 THz": {"by_the_defects": 53, "by_their_mass_alone": 1.5, "by_their_bonds_alone": 51, "in_the_pure_crystal": 27}}}, "lowest_resonance": {"frequency_THz": 2.7}, "the_guest's_neighbours": [{"to": "4 In", "distance_Å": 2.26, "stretching_constant_eV_per_Å2": 7.3}], "P's_neighbours_in_the_pure_crystal": [{"to": "4 In", "distance_Å": 2.57, "stretching_constant_eV_per_Å2": 5.6}], "principal_stiffnesses_against_moving_that_atom_alone_eV_per_Å2": {"B": [11.8, 11.8, 11.8], "P in the pure crystal": [10.2, 10.2, 10.2]}}}, "agreement": "At 300 K, 1e20 of these defects per cm³ lower the mean conductivity by 39% in r²SCAN, 38% in HSE06 and 38% in PBEsol. So the methods roughly agree on the added resistivity, whose largest value is 1.33 times the smallest. Beside that of the P that it replaces, the guest's mean stiffness is 14% higher in r²SCAN, 14% higher in HSE06 and 16% higher in PBEsol. In every method the change of the bonds alone scatters more than that of mass. The lowest resonance is at 3.0 THz in HSE06 and 2.7 THz in PBEsol, but r²SCAN has none in the range that was searched.", "structure": {"host": {"cell_in_Å": {"r²SCAN": {"a": 5.947}, "HSE06": {"a": 5.922}, "PBEsol": {"a": 5.932}}, "sites_in_r²SCAN": [["In", "4a", 0.0, 0.0, 0.0], ["P", "4c", 0.25, 0.25, 0.25]], "starting_structure": "a measured one from the Crystallography Open Database"}, "the_guest's_place_in_r²SCAN_as_fractions_of_the_cell": [0.25, 0.25, 0.25], "nearby_atoms_in_r²SCAN_in_Å_from_the_guest_with_x_along_a_and_y_in_the_plane_of_a_and_b": [["B", 0.0, 0.0, 0.0], ["In", -1.3, -1.3, -1.31], ["In", 1.31, 1.31, -1.31], ["In", 1.31, -1.3, 1.3], ["In", -1.3, 1.31, 1.3], ["P", -2.94, -2.94, -0.04], ["P", 0.04, -2.94, 2.94], ["P", -2.94, 0.04, 2.94], ["P", 2.94, 2.94, -0.03], ["P", -2.94, -0.03, -2.95], ["P", 0.03, 2.94, -2.94], ["P", 2.95, -0.03, 2.94], ["P", 2.95, -2.94, 0.03], ["P", -0.03, -2.94, -2.95], ["P", 2.94, 0.03, -2.94], ["P", -2.94, 2.95, 0.03], ["P", -0.03, 2.95, 2.94]]}, "notes": {"on all the methods": ["These values are for this defect alone, spread at random, with no clusters or precipitates. The higher concentrations may be far more than the crystal can dissolve.", "A charged defect comes with free carriers or with other defects that balance its charge, and their own scattering is left out, as is any heat that carriers conduct. For a shallow dopant, the free carriers can scatter more than the dopant does.", "The charge's pull on the ions is included only within the supercell. In 16 tests in r²SCAN, carrying it on to 11 Å by Coulomb's law typically raised the added resistivity by about 10% (from −4 to +21%), so it's probably a little low here, unless other charges screen that pull. The rates at the lowest frequencies typically rose by half, and at most nearly threefold, while some others fell. In 56 more tests it moved the lowest resonance by over 10% in about a tenth, and at most by a factor of two.", "Spin–orbit coupling is left out.", "In r²SCAN, the added resistivity at 1e20 per cm³ changes by 1.3% without the finest mesh of wavevectors, by relaxation times, and by 3% if the second neighbours' own force constants come from the strain alone.", "The pure crystal's own force constants and scattering rates were calculated once beforehand, in 161 core-hours, which the runs below leave out.", "VASP prints its BRMIX warning once in a charged cell's first, rough run, since that starts from neutral atoms' density. That one is harmless."]}, "run_times": ["r²SCAN relaxation in VASP, 2 runs (64 to 216 atoms): 525 to 2,496 s each on 32 vCPUs (AMD EPYC, Intel Xeon).", "r²SCAN relaxation in VASP (64 atoms): 49 s on 16 vCPUs (AMD EPYC).", "r²SCAN force constants in VASP (64 atoms): 464 s on 16 vCPUs (Intel Xeon).", "the change in the force constants, and the supercell's stability, 4 runs: 1 to 2 s each on 4 vCPUs (AMD EPYC, Intel Xeon).", "r²SCAN force constants in VASP, 2 runs (216 atoms): 1,522 to 2,060 s each on 32 vCPUs (AMD EPYC, Intel Xeon).", "the T-matrix, and the Boltzmann equation in phono3py, 3 runs: 353 to 410 s each on 16 vCPUs (AMD EPYC).", "the scattering's phase shifts, for any resonances, 3 runs: 75 to 82 s each on 16 vCPUs (AMD EPYC, Intel Xeon).", "HSE06 relaxation in VASP (64 atoms): 425 s on 16 vCPUs (AMD EPYC).", "HSE06 force constants in VASP (64 atoms): 1,782 s on 16 vCPUs (AMD EPYC).", "PBEsol relaxation in VASP (64 atoms): 73 s on 16 vCPUs (AMD EPYC).", "PBEsol force constants in VASP (64 atoms): 134 s on 16 vCPUs (AMD EPYC)."]}